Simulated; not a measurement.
{"stack_from_the_bottom_up": "Mo-terminated Mo3Al(001) | 7 atomic planes of N-terminated TiN(111) | Mo-terminated Mo3Al(001)", "subject": "The electrical resistance and the adhesion of a thin crystalline layer between two conductors, as at the floor of a via in a chip's wiring.", "series": ["Conductors on both sides of 7 atomic planes of N-terminated TiN(111) (what changes is the conductor, and with it the match of the lattices)", "Liners between two crystals of Mo-terminated Mo3Al(001) (what changes is the liner, which is one sheet, a film of about 1 nm, or a few such films)"], "method": {"structure": "Plane-wave PAW r²SCAN in our DFT code, at 0 K, with a smooth cutoff centred on 510 eV and no spin–orbit coupling. The slab has 182 atoms and 75 Å², with vacuum beyond it and a dipole correction. Its crystals share one plane lattice, at which each bulk was relaxed along the normal. Each lead's outer planes keep that bulk's spacing, and the upper ones move as one block. The rest was relaxed with 10 k-points in the plane and 0.2 eV of Gaussian smearing, without spin.", "search": "The learned potentials PET-MAD-XS and PET-MAD proposed forms, in 1,080 relaxations and short anneals. Those varied each crystal's translation and twin, and the number of each lead's atoms at its face (by whole formula units), which come from or go to its bulk. The first, independent searches ended 0.00 and 0.25 J/m² over PET-MAD's lowest, and others went on from their forms, so a lower one may well exist. r²SCAN relaxed 6 forms, and a further search followed. It held a compound lead's face at a fixed, higher count of atoms, in 1 separate run on the same potentials, with 90 relaxations and anneals in all. Added atoms could reach further out by their own volume, but forms whose first layers mixed were set aside. Searches like the first, with that room, went on from its lowest forms for 360 more. r²SCAN relaxed 11 new forms, and the lowest of all that kept both leads' crystals whole is given. The faces, their terminations and orientation, and the repeat were chosen, and not searched. The interfaces were kept sharp, so mixing and reaction weren't tried.", "resistance": "Landauer transmission at zero bias between two semi-infinite perfect crystals, from plane-wave PAW DFT in our DFT code, in r²SCAN, PBEsol and LAK (the meta-GGA of Lebeda, Aschebrock and Kümmel), all on one structure. The junction's potential comes from a slab of 326 atoms, with about 15 Å or more of each crystal, k-points that span 38 Å or more, a Gaussian smearing of 0.1 eV and no search for lower electronic states. Each crystal's potential comes from a bulk run of its own. The plane waves fade out smoothly around 510 eV in r²SCAN, 480 eV in PBEsol and 570 eV in LAK. The conductance per area, G, is averaged over the electrons' energies at 300 K, with the atoms at rest, and is summed over 74 inequivalent k-points in r²SCAN, on a fixed mesh of 18×8. With G₁ and G₂ the perfect crystals' ballistic conductances, the specific resistance is 1/G − (1/G₁ + 1/G₂)/2, a formula that takes the arriving electrons' directions to be randomised. 1 fΩ m² is 10⁻¹⁵ Ω m².", "adhesion": "The work of adhesion parts two materials. A bare lead is left with a perfect, pure face, for which any atoms come from or go to its bulk, and a film stays on its other side. The stack has the same layers from both ends, so only its upper side was parted. Each half keeps the stack's plane lattice, and was shaken and relaxed by r²SCAN, with no search for reconstructions. The energies are single points with 22 k-points and 0.15 eV of smearing, extrapolated to none, each with a search for lower electronic states, which tries other magnetic orders in r²SCAN only. PBEsol and RPBE use r²SCAN's structures, scaled evenly to their own mean volume of the two leads."}, "checks_and_errors": {"resistance": "This method missed its lab check. On sharp joins of 27 pairs of elemental metals, the main method differed from the resistances measured in cold, mostly sputtered multilayers by a factor of 1.8 on average, with 16 too high, and several off by over threefold. A magnet counted by a quarter of the sum of its two spins' resistances. Without the 4 pairs that mix most in those samples the mean factor was 1.6. Where two pairs' measurements differ by over 75%, it ordered them rightly 83% of the time. Through a layer of h-BN it was many orders of magnitude under the one measurement, whose transferred sheet may not have been in clean contact. We found no usable measurement for a conducting liner, a residue or a compound's join. As a second code, SIESTA with TBtrans repeated 88 of our smaller junctions in PBEsol, on the same structures and by the same formula. Of those, 53 had a liner or residue, and 81 were drawn at random. It gave no result on 2 more. It hadn't finished 2 more. Our DFT code's whole resistance differed from SIESTA's by a median 1.9%, and by at most 17%.", "adhesion": "Works of adhesion missed our lab check, on 12 similar pairs, nearly all with Cu. Clean cells at 0 K differed from the measurements, most of which were made hot, by 99% of their size on average (10 too high).", "our_tests_of_these_stacks": "In 12 stacks, longer leads with refined k-points moved the resistance by under 4%, but by 9% through graphene. In eight, denser k-points moved the work by under 1%. Relaxing 4 Å more of each lead moved the work by up to 3%, and the resistance by up to 4% in six joins and by 5, 9 and 21% through three crystalline films. In 11 such stacks drawn at random, a search of twice the effort from another seed found a form over 0.01 J/m² lower once, by 0.08 J/m². The match matters more: Mo(001) | TiN(001) | Mo(001) had about three times the resistance and twice the adhesion with Mo[100] along TiN[110], atom for atom, as with their cube axes aligned, at 8:9 cells. ", "limits": "The film has no vacancies or grain boundaries, and its atoms are at rest, so it lacks a real film's own resistivity, and its resistance needn't rise with its thickness. A real liner is often amorphous, off its formula or oxidised. A small repeat has no widely spaced misfit dislocations, and fixes the crystals' orientation and strain."}, "layers_in_r²SCAN": {"lower Mo3Al": {"crystal": "A15", "surface_cells": 3, "principal_strains_in_the_plane_percent": [1.6, 0.3], "strain_along_the_normal_percent": -0.5}, "TiN": {"crystal": "rock salt", "surface_cells": 10, "principal_strains_in_the_plane_percent": [-0.6, -3.1], "height_from_its_lowest_atom_to_its_highest_A": 7.73, "mean_and_largest_distance_of_an_atom_from_its_crystal's_site_A": [0.08, 0.17], "least_angle_between_its_closest_rows_of_metal_atoms_and_those_of_the_crystal_below_deg": 0}, "upper Mo3Al": {"crystal": "A15", "surface_cells": 3, "principal_strains_in_the_plane_percent": [1.6, 0.3], "strain_along_the_normal_percent": -0.5, "least_angle_between_its_closest_rows_of_metal_atoms_and_those_of_the_crystal_below_deg": 0}, "atoms_added_to_the_lower_and_the_upper_lead's_perfect_face": [8, 8]}, "resistance": {"by_method": {"r²SCAN": {"specific_resistance_fOhm_m2": 4.05, "conductance_per_fOhm_m2": 0.1746, "perfect_crystal's_ballistic_conductance_per_fOhm_m2": 0.596, "percent_of_channels_reflected": 70.7, "change_in_the_resistance_on_every_other_k_point_percent": -1.7}, "PBEsol": {"specific_resistance_fOhm_m2": 3.93, "conductance_per_fOhm_m2": 0.1771, "perfect_crystal's_ballistic_conductance_per_fOhm_m2": 0.581, "percent_of_channels_reflected": 69.5, "change_in_the_resistance_on_every_other_k_point_percent": -1.6}, "LAK": {"specific_resistance_fOhm_m2": 4.11, "conductance_per_fOhm_m2": 0.1742, "perfect_crystal's_ballistic_conductance_per_fOhm_m2": 0.614, "percent_of_channels_reflected": 71.6, "change_in_the_resistance_on_every_other_k_point_percent": -1.2}}, "range_across_methods_as_percent_of_their_mean": 4.6, "what_it_adds_to_a_via_of_10_by_10_nm_in_r²SCAN_ohm": 40.5}, "adhesion": {"TiN | upper Mo3Al": {"work_of_adhesion_J_m2": {"r²SCAN": 4.22, "PBEsol": 4.98, "RPBE": 3.45}, "work_functions_of_the_parted_faces_in_r²SCAN_eV": {"lower half": 7.08, "upper half": 4.18}}}, "with_copper_for_comparison": {"Cu(111) | 7 atomic planes of N-terminated TiN(111) | Cu(111)": {"specific_resistance_fOhm_m2": {"r²SCAN": 2.62, "PBEsol": 2.2, "LAK": 2.89}, "work_of_adhesion_J_m2": {"r²SCAN": 1.85, "PBEsol": 2.19, "RPBE": 0.94}}}, "bonds_and_charges_in_r²SCAN": {"lower Mo3Al | TiN": {"spacing_of_the_two_first_layers_A": 1.3, "their_ranges_of_heights_A": [0.25, 0.29], "pairs_of_the_two_materials": {"Al-N": {"shortest_A": 1.88, "within_2.3_A": {"per_nm2": 6.7, "mean_A": 1.97}}, "Al-Ti": {"shortest_A": 2.72, "within_3.19_A": {"per_nm2": 5.3, "mean_A": 2.85}}, "Mo-N": {"shortest_A": 2.03, "within_2.59_A": {"per_nm2": 25.4, "mean_A": 2.18}}, "Mo-Ti": {"shortest_A": 2.83, "within_3.48_A": {"per_nm2": 24.1, "mean_A": 3.04}}}, "atoms_at_the_interface": {"lower Mo3Al": {"Mo": {"atoms": 6}, "Al": {"atoms": 2}}, "TiN": {"N": {"atoms": 10}}}}, "TiN | upper Mo3Al": {"spacing_of_the_two_first_layers_A": 1.3, "their_ranges_of_heights_A": [0.29, 0.25], "pairs_of_the_two_materials": {"N-Al": {"shortest_A": 1.88, "within_2.3_A": {"per_nm2": 6.7, "mean_A": 1.97}}, "N-Mo": {"shortest_A": 2.03, "within_2.59_A": {"per_nm2": 25.4, "mean_A": 2.18}}, "Ti-Al": {"shortest_A": 2.72, "within_3.19_A": {"per_nm2": 5.3, "mean_A": 2.85}}, "Ti-Mo": {"shortest_A": 2.83, "within_3.48_A": {"per_nm2": 24.1, "mean_A": 3.04}}}, "atoms_at_the_interface": {"TiN": {"N": {"atoms": 10}}, "upper Mo3Al": {"Mo": {"atoms": 6}, "Al": {"atoms": 2}}}}, "the leads' deeper relaxed planes": {"lower Mo3Al": {"Mo": {"atoms": 18}, "Al": {"atoms": 6}}, "upper Mo3Al": {"Mo": {"atoms": 18}, "Al": {"atoms": 6}}}}, "notes": ["The given form has 8 atoms added to each lead's perfect face. That takes diffusion, so a real interface needn't reach it. ", "The lower Mo3Al is Mo-terminated as cut and when bare, but here its first layer is 2 Al + 6 Mo.", "The upper Mo3Al is Mo-terminated as cut and when bare, but here its first layer is 2 Al + 6 Mo.", "In r²SCAN, PBEsol and LAK: a crystal's potential in the slab strays from its bulk's by over 0.15 eV somewhere, so the slab may be too short.", "The first layer of a lead with added atoms, whose spacing is given, ends at the widest gap in height that begins within 1 Å of its outermost atom."], "structure": {"about": "The relaxed slab. Its first 21 atoms and its next 21 are perfect crystal, which the lower and the upper lead continue.", "cell_A": [[5.0252, 0.0, 0.0], [0.0, 14.88, 0.0], [0.0, 0.0, 42.0]], "atoms_A": [["Mo", 1.404, 3.164, 8.96], ["Mo", 1.404, 8.124, 8.96], ["Mo", 1.404, 13.084, 8.96], ["Mo", 3.918, 3.164, 8.96], ["Mo", 3.918, 8.124, 8.96], ["Mo", 3.918, 13.084, 8.96], ["Al", 0.148, 5.644, 8.96], ["Al", 0.148, 10.604, 8.96], ["Al", 0.148, 0.684, 8.96], ["Mo", 2.661, 5.644, 7.731], ["Mo", 2.661, 10.604, 7.731], ["Mo", 2.661, 0.684, 7.731], ["Mo", 0.148, 4.402, 6.5], ["Mo", 0.148, 9.362, 6.5], ["Mo", 0.148, 14.322, 6.5], ["Mo", 0.148, 6.886, 6.5], ["Mo", 0.148, 11.846, 6.5], ["Mo", 0.148, 1.926, 6.5], ["Al", 2.661, 3.164, 6.5], ["Al", 2.661, 8.124, 6.5], ["Al", 2.661, 13.084, 6.5], ["Al", 1.663, 1.881, 33.598], ["Al", 1.663, 11.801, 33.598], ["Al", 1.663, 6.841, 33.598], ["Mo", 2.919, 4.361, 33.598], ["Mo", 2.919, 14.281, 33.598], ["Mo", 2.919, 9.321, 33.598], ["Mo", 0.408, 4.361, 33.598], ["Mo", 0.408, 14.281, 33.598], ["Mo", 0.408, 9.321, 33.598], ["Mo", 4.176, 1.881, 34.827], ["Mo", 4.176, 11.801, 34.827], ["Mo", 4.176, 6.841, 34.827], ["Al", 4.176, 4.361, 36.059], ["Al", 4.176, 14.281, 36.059], ["Al", 4.176, 9.321, 36.059], ["Mo", 1.663, 0.638, 36.059], ["Mo", 1.663, 10.558, 36.059], ["Mo", 1.663, 5.598, 36.059], ["Mo", 1.663, 3.123, 36.059], ["Mo", 1.663, 13.043, 36.059], ["Mo", 1.663, 8.083, 36.059], ["N", 0.908, 14.149, 17.442], ["N", 3.482, 0.835, 17.417], ["N", 0.862, 2.302, 17.495], ["N", 3.48, 3.829, 17.685], ["N", 0.913, 5.321, 17.699], ["N", 3.448, 6.747, 17.706], ["N", 0.916, 8.205, 17.673], ["N", 3.427, 9.66, 17.687], ["N", 0.908, 11.121, 17.645], ["N", 3.405, 12.673, 17.623], ["Ti", 1.728, 12.657, 18.802], ["Ti", 4.279, 14.171, 18.732], ["Ti", 1.83, 0.787, 18.757], ["Ti", 4.272, 2.276, 18.76], ["Ti", 1.734, 3.806, 18.788], ["Ti", 4.222, 5.263, 18.809], ["Ti", 1.76, 6.705, 18.867], ["Ti", 4.273, 8.219, 18.86], ["Ti", 1.744, 9.761, 18.813], ["Ti", 4.215, 11.178, 18.765], ["N", 2.584, 14.174, 19.965], ["N", 0.094, 0.787, 19.968], ["N", 2.598, 2.298, 19.977], ["N", 0.079, 3.784, 20.044], ["N", 2.573, 5.268, 20.102], ["N", 0.073, 6.737, 20.12], ["N", 2.59, 8.221, 20.085], ["N", 0.082, 9.706, 20.092], ["N", 2.578, 11.178, 20.055], ["N", 0.056, 12.671, 19.995], ["Ti", 3.414, 12.717, 21.217], ["Ti", 0.888, 14.187, 21.206], ["Ti", 3.403, 0.779, 21.179], ["Ti", 0.924, 2.259, 21.21], ["Ti", 3.418, 3.763, 21.28], ["Ti", 0.888, 5.267, 21.351], ["Ti", 3.434, 6.747, 21.381], ["Ti", 0.923, 8.219, 21.355], ["Ti", 3.423, 9.689, 21.343], ["Ti", 0.905, 11.203, 21.28], ["N", 4.246, 14.185, 22.475], ["N", 1.739, 0.789, 22.441], ["N", 4.264, 2.258, 22.458], ["N", 1.732, 3.742, 22.517], ["N", 4.238, 5.228, 22.583], ["N", 1.718, 6.739, 22.593], ["N", 4.252, 8.232, 22.595], ["N", 1.755, 9.736, 22.566], ["N", 4.259, 11.228, 22.505], ["N", 1.729, 12.7, 22.468], ["Ti", 0.067, 12.645, 23.748], ["Ti", 2.563, 14.187, 23.7], ["Ti", 0.052, 0.821, 23.693], ["Ti", 2.615, 2.263, 23.751], ["Ti", 0.077, 3.72, 23.772], ["Ti", 2.564, 5.25, 23.8], ["Ti", 5.006, 6.739, 23.803], ["Ti", 2.558, 8.235, 23.828], ["Ti", 0.083, 9.749, 23.758], ["Ti", 2.621, 11.228, 23.795], ["N", 0.895, 14.2, 24.888], ["N", 3.389, 0.779, 24.854], ["N", 0.899, 2.205, 24.861], ["N", 3.357, 3.697, 24.875], ["N", 0.949, 5.224, 25.065], ["N", 3.354, 6.691, 25.144], ["N", 0.903, 8.257, 25.119], ["N", 3.431, 9.733, 24.937], ["N", 0.903, 11.285, 24.915], ["N", 3.409, 12.746, 24.873], ["Mo", 4.178, 1.968, 27.393], ["Mo", 4.205, 11.732, 27.45], ["Mo", 4.356, 4.756, 26.294], ["Mo", 0.397, 4.362, 28.74], ["Mo", 0.464, 14.277, 28.61], ["Mo", 0.425, 9.333, 28.761], ["Mo", 2.869, 4.39, 28.732], ["Mo", 2.948, 14.277, 28.643], ["Mo", 2.939, 9.299, 28.709], ["Al", 1.682, 1.902, 28.622], ["Al", 1.706, 11.774, 28.661], ["Al", 1.565, 6.86, 28.734], ["Mo", 4.186, 1.887, 29.802], ["Mo", 4.207, 11.817, 29.841], ["Mo", 4.145, 6.818, 29.971], ["Mo", 1.657, 3.117, 31.128], ["Mo", 1.678, 13.046, 31.115], ["Mo", 1.652, 8.085, 31.176], ["Mo", 1.675, 0.646, 31.102], ["Mo", 1.658, 10.565, 31.14], ["Mo", 1.65, 5.599, 31.175], ["Al", 4.159, 4.338, 31.177], ["Al", 4.192, 14.293, 31.125], ["Al", 4.158, 9.336, 31.167], ["Mo", 4.176, 1.869, 32.403], ["Mo", 4.181, 11.817, 32.409], ["Mo", 4.172, 6.847, 32.432], ["Mo", 1.747, 12.779, 26.215], ["Mo", 4.263, 14.239, 26.134], ["Mo", 1.74, 3.499, 26.299], ["Mo", 4.004, 6.852, 27.589], ["Mo", 1.715, 0.777, 26.207], ["Mo", 1.894, 10.125, 26.385], ["Al", 1.65, 6.747, 26.143], ["Al", 4.51, 9.038, 26.313], ["Mo", 2.659, 5.557, 15.167], ["Mo", 2.632, 10.673, 15.11], ["Mo", 2.481, 2.77, 16.267], ["Mo", 1.414, 3.162, 13.82], ["Mo", 1.347, 8.128, 13.95], ["Mo", 1.387, 13.071, 13.798], ["Mo", 3.968, 3.135, 13.829], ["Mo", 3.888, 8.128, 13.917], ["Mo", 3.898, 13.105, 13.851], ["Al", 0.13, 5.623, 13.938], ["Al", 0.105, 10.631, 13.899], ["Al", 0.247, 0.665, 13.826], ["Mo", 2.65, 5.638, 12.758], ["Mo", 2.63, 10.588, 12.718], ["Mo", 2.692, 0.707, 12.589], ["Mo", 0.154, 4.408, 11.432], ["Mo", 0.134, 9.359, 11.445], ["Mo", 0.16, 14.32, 11.384], ["Mo", 0.137, 6.879, 11.457], ["Mo", 0.154, 11.839, 11.419], ["Mo", 0.162, 1.926, 11.385], ["Al", 2.678, 3.187, 11.382], ["Al", 2.645, 8.112, 11.434], ["Al", 2.679, 13.069, 11.392], ["Mo", 2.66, 5.656, 10.157], ["Mo", 2.656, 10.588, 10.15], ["Mo", 2.665, 0.677, 10.128], ["Mo", 0.064, 9.627, 16.346], ["Mo", 2.573, 8.167, 16.427], ["Mo", 0.071, 4.027, 16.261], ["Mo", 2.833, 0.673, 14.971], ["Mo", 0.097, 6.749, 16.354], ["Mo", 4.942, 12.281, 16.175], ["Al", 0.161, 0.779, 16.417], ["Al", 2.326, 13.368, 16.247]]}, "run_times": ["r²SCAN relaxation of a bulk crystal, in our DFT code, 2 runs (8 atoms): 10 to 18 s each on 16 vCPUs (Intel Xeon).", "r²SCAN relaxation of a bulk crystal, in our DFT code (2 atoms): 5 s on 8 vCPUs (AMD EPYC).", "r²SCAN relaxation of the bulk crystals on their common plane lattice, in our DFT code (8 atoms): 115 s on 16 vCPUs (Intel Xeon).", "search for the stack's forms with the learned potentials PET-MAD-XS and PET-MAD, 6 runs (174 to 182 atoms): 898 to 2,429 s each on 16 vCPUs (AMD EPYC, Intel Xeon).", "r²SCAN relaxation of the stack, in our DFT code, 13 runs (174 to 182 atoms): 35 to 55 s each on one H100.", "r²SCAN single point of a strained bulk crystal, in our DFT code, 2 runs (8 atoms): 60 to 174 s each on 16 vCPUs (AMD EPYC, Intel Xeon).", "search at one count of a lead's atoms with the learned potentials PET-MAD-XS and PET-MAD (182 atoms): 883 s on 16 vCPUs (Intel Xeon).", "r²SCAN single point, in our DFT code, 3 runs (126 to 182 atoms): 150 to 252 s each on one H100.", "r²SCAN relaxation of one of the parted halves, in our DFT code, 2 runs (48 to 126 atoms): 16 to 25 s each on one H100.", "PBEsol relaxation of a bulk crystal, in our DFT code, 2 runs (8 atoms): 23 to 31 s each on 16 vCPUs (Intel Xeon).", "PBEsol single point, in our DFT code, 3 runs (126 to 182 atoms): 38 to 57 s each on one H100.", "RPBE relaxation of a bulk crystal, in our DFT code, 2 runs (8 atoms): 13 to 23 s each on 16 vCPUs (Intel Xeon).", "RPBE single point, in our DFT code, 3 runs (126 to 182 atoms): 45 to 52 s each on one H100.", "r²SCAN single point, in our DFT code (48 atoms): 1,915 s on 16 vCPUs (AMD EPYC).", "PBEsol single point, in our DFT code (48 atoms): 530 s on 16 vCPUs (Intel Xeon).", "RPBE single point, in our DFT code (48 atoms): 826 s on 16 vCPUs (Intel Xeon).", "PBEsol single point of a strained bulk crystal, in our DFT code, 2 runs (8 atoms): 108 to 190 s each on 16 vCPUs (Intel Xeon).", "RPBE single point of a strained bulk crystal, in our DFT code, 2 runs (8 atoms): 61 to 194 s each on 16 vCPUs (Intel Xeon).", "r²SCAN transmission in our DFT code, 2 runs (318 to 326 atoms): 204 to 206 s each on one H100.", "PBEsol transmission in our DFT code, 2 runs (318 to 326 atoms): 181 to 207 s each on one H100.", "LAK transmission in our DFT code, 2 runs (318 to 326 atoms): 236 to 275 s each on one H100."]}